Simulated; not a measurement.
{"formula": "CeOBr", "space_group": "P4/nmm", "property": "relaxed structure and formation energy", "method": {"name": "r²SCAN+rVV10", "program": "dft", "known_error": "On compounds with a large volume per atom in our tests, it missed measured formation enthalpies by 0.06 eV per atom and volumes by 1.7% on average. Its competing phases and elements may have used any of our builds. Put on one zero, their energies agreed within 0.13 meV per atom in nine of ten, but about one magnetic run in fifty ended in another state."}, "notes": ["A learned potential took the relaxation's first steps, and DFT finished it. No distortion of lower symmetry was looked for, except any that an order of spins or orbitals brings, so the crystal may be unstable against one.", "The hull is built from a list of measured and predicted phases of these elements, in the same method. Most of those were relaxed by a learned potential and then loosely by DFT, which in a few left the potential's cell as it was.", "The formation energy is relative to fcc Ce, O₂ molecules and solid Br₂.", "r²SCAN leaves the 4f electron of trivalent Ce at the Fermi level, which can make an insulator a metal. A partly filled 4f shell has several states in r²SCAN, and a calculation can end in one that is up to 0.1 eV per atom above the lowest.", "Beside the open 4f shell of trivalent Ce, Eu or Yb, the gap in r²SCAN+rVV10 usually opens at the 4f levels, and was 4 to 8 times too narrow in our tests on five oxides.", "r²SCAN+rVV10 can choose the wrong magnetic order, or give one to a crystal that really has none.", "The moment on Ce is the spin alone, without the orbital moment, which opposes the spin and is usually larger."], "caution": "Some of these results are doubtful; see the notes after them.", "values": {"formation_energy_eV_per_atom": -3.223, "energy_above_hull_meV_per_atom": 0, "cohesive_energy_eV_per_atom": 6.12, "band_gap_eV": 0.49, "density_g_per_cm3": 6.32, "volume_Å3_per_atom": 20.66, "magnetic_order": "ferromagnetic", "kind_of_order_is_decided_in_this_method": false, "net_moment_μB_per_formula_unit": 1.0, "dimensions_of_bonding": 3, "is_polar": false, "nearest_neighbours_Å": {"Ce–O": 2.36, "Ce–Br": 3.25}, "neighbours": {"Ce": "4 O at 2.36 Å and 5 Br (4 at 3.25 and 1 at 3.55 Å) [1 more Br at 3.85 Å]", "O": "4 Ce at 2.36 Å", "Br": "5 Ce (4 at 3.25 and 1 at 3.55 Å)"}, "shortest_distances_of_other_pairs_Å": {"Ce–Ce": 3.74}, "lowest_mixture_of_other_formulas": [{"formula": "Ce3O4Br", "space_group": "Cmcm", "share_of_atoms": 0.667, "formation_energy_eV_per_atom": -3.487, "structure_is_by_analogy": true}, {"formula": "CeBr3", "space_group": "P6_3/m", "share_of_atoms": 0.333, "formation_energy_eV_per_atom": -2.185, "structure_is_from": "the Materials Project"}], "energy_above_that_mixture_meV_per_atom": -170}, "structure": {"origin_choice": 2, "cell": {"a": 4.093, "c": 7.401}, "sites": [["Ce", "2c", 0.25, 0.25, 0.16], ["O", "2a", 0.75, 0.25, 0], ["Br", "2c", 0.25, 0.25, 0.6392]], "relaxed_in": "r²SCAN+rVV10", "before_relaxation": {"source": "a calculated one from the Materials Project", "space_group": "P4/nmm", "origin_choice": 2, "cell": {"a": 4.045, "c": 8.001}, "sites": [["Ce", "2c", 0.25, 0.25, 0.1521], ["O", "2a", 0.75, 0.25, 0], ["Br", "2c", 0.25, 0.25, 0.6533]]}}, "notes_on_the_results": {"notes": ["Opposed spins lay about as low or lower in the rougher runs, and that order may not have been relaxed in the structure by which parallel spins then gained, so the kind of order isn't decided.", "Through its 4 O and 5 Br, Ce shares faces with 4 Ce, edges with 8 Ce, and corners with 4 Ce.", "The crystal's strongest bonds, judged by their lengths, formed layers before its relaxation, and now form a three-dimensional network. A bond that joins them, Ce–Br, has shortened from 4.01 to 3.55 Å.", "Learned potentials relaxed some other structures of this formula and put them higher, and DFT didn't calculate them, so one may still be lower.", "A distortion to a lower symmetry strains the crystal by up to 0.2% and shifts atoms by up to 0.02 Å, which is averaged out in the structure that is given.", "Whether the band gap is direct is left open, since the calculated cell, of 12 atoms, is nearly 2 copies of a smaller one, whose bands it folds together.", "The bands are those of the cell of 12 atoms that gives the energy. It is made of copies or near copies of a smaller one, of 6 atoms, but a fresh run in that ended 1.1 meV per atom higher, with a gap of 0.47 eV on its own k-mesh. Such a difference can come from another state of the electrons, from a slight distortion that is lost, or from the k-mesh.", "A further start on the same structure and k-points, with the DFT code's light search for a lower state, ended at the same energy. That search tries few states, and is no full test of this one's stability, so there may be a lower one, with other bands."]}, "run_times": {"relaxation_and_ground_state": ["r²SCAN+rVV10 single point, 25 runs: from 11 s (6 atoms, 150 k-points, light settings) to 3.9 min (6 atoms, 150 k-points, spin-polarised, light settings) on 4 vCPUs, summing to 22 min.", "r²SCAN+rVV10 single point, 4 runs (12 atoms, spin-polarised): from 20 s (72 k-points, light settings) to 84 s (160 k-points) on 16 vCPUs (AMD EPYC), summing to 3.6 min.", "r²SCAN+rVV10 relaxation, 3 runs (spin-polarised): from 80 s (6 atoms, 150 k-points, 11 steps) to 1.9 min (12 atoms, 160 k-points, 6 steps) on 16 vCPUs (AMD EPYC), summing to 4.6 min.", "r²SCAN+rVV10 relaxation (12 atoms, 72 k-points, spin-polarised, 5 steps): 12 s on 16 vCPUs (AMD EPYC).", "r²SCAN+rVV10 single point, 2 runs (12 atoms, spin-polarised): 8 s (72 k-points, light settings) and 16 s (160 k-points) on 16 vCPUs (AMD EPYC).", "r²SCAN+rVV10 single point with band energies, 2 runs (12 atoms, 160 k-points, spin-polarised): 67 s (bands at 15 k-points) and 2.2 min (bands at 120 k-points) on 16 vCPUs (Intel Xeon).", "r²SCAN+rVV10 single point with a light search for a lower state (12 atoms, 160 k-points, spin-polarised): 2.4 min on 16 vCPUs (Intel Xeon).", "Together these used 5.4 vCPU-hours."]}}